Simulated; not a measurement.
{"material": "amorphous SiO₂/largely crystalline HfO₂ with an oxide layer of 75% Mo and 25% P", "family": "dipole layers between amorphous silica and largely crystalline hafnia", "design": {"dopant": "Mo", "codopant": "P", "share": 25}, "added_cations_1e14_per_cm2": {"Mo": 5.44, "P": 1.81}, "method": "Learned potentials made this structure. NEP89 quenched the two films, and PET-MAD relaxed them, and then, with every mass set to 25 u, melted the middle of the stack at 5000 K, held it at 3200 K for 4.5 ps, cooled it to 1400 K in 9 ps and then to 100 K, and relaxed it. r²SCAN at 500 eV (PAW, Γ point, dipole correction) then relaxed it for up to 12 steps, towards 0.12 eV/Å. Atoms tagged 0 stayed where the potentials put them, and those tagged 2 moved as one body. The undoped stacks' and crystalline oxides' values were calculated beforehand in the DFT code, with the same PAW files. A threshold shift is the vacuum step of a blank, which is the same stack with a layer of HfO₂, less this stack's. In trials with P alone, no chain of bonds joined the silica to the hafnia in 3 of 16 cells. The shift of such a cell is that of two separate faces with the oxide between them, and not of a bonded gate stack.", "check_against_measurements": "This method missed its check: for six elements, differences between mean shifts were 0.32 V off, where 0.25 was allowed and predicting no change gives 0.44. That supports a large change's direction, and not its size. The other quantities are unchecked. No measured shift was compared for Mo. No measured shift was compared for P.", "limits": "There is no silicon channel, gate metal or fixed charge, and the layer was put at the interface by hand. The potentials have no explicit long-range electrostatics. PET-MAD's energies favour large dipoles more than r²SCAN's do, so it probably exaggerates differences between layers. The slab's free faces can set its gap. The melt's height is fixed by an assumed volume for each oxide, which the added thickness mostly repeats.", "note": "This is one small glass. Its step scatters from glass to glass by 0.6 to 1.2 V, depending on the layer, so only the mean of many is a prediction. A state's shares are as the DFT code divides it among the atoms, and another division would give other shares.", "zero_of_the_shifts": "The blank only adds HfO₂ to HfO₂, which should shift nothing, yet its vacuum step lies 0.26 ± 0.05 V from that of the stack with no layer, for an unknown cause. So the zero of these shifts is unsure by about that much, and those from the blank were mostly more negative than the measured ones. This layer's mean shift is negative from the blank and positive from the stack with no layer, so the calculation doesn't show which way it moves a threshold.", "r2SCAN": {"vacuum_step_hafnia_less_silica_eV": -2.967, "slab_gap_eV": 1.247, "highest_filled_state_shares": {"Si": 0.04, "O": 0.95, "Hf": 0.0, "P": 0.01, "Mo": 0.0}, "lowest_empty_state_shares": {"Si": 0.0, "O": 0.37, "Hf": 0.04, "P": 0.0, "Mo": 0.58}, "threshold_shift_V": 1.172, "largest_force_left_eV_per_angstrom": 0.063, "dopants": {"Mo": {"effective_coordination_number": 4.02, "oxygen_bond_angstrom": 1.8, "share_of_its_oxygens_on_Si": 0.0, "share_of_its_oxygens_on_Hf": 0.52}, "P": {"effective_coordination_number": 3.96, "oxygen_bond_angstrom": 1.529, "share_of_its_oxygens_on_Si": 0.38, "share_of_its_oxygens_on_Hf": 0.25}}, "Si_O_Si_bridges": 47, "oxygens_on_one_Si": 3, "O_O_bonds": 0}, "structure_from_the_learned_potentials": {"cell_angstrom": [10.5, 10.5, 31.0], "elements": "Si O O Si O O Si O O O O O O O O O O O Si Si O Si O O O O Si Si O O Si O O Si Si O Si O Si Si O O O O Si Si O O O O O O O Si Si O O O Si Si Si O O Si O O O Si O O O Si O O O O Hf O O O O Hf O O O O Hf O O O O O O Hf O Hf O O Hf O O O O Hf Hf Hf Hf Hf O Hf Hf Hf Hf O Hf Hf Hf O Hf O O O O Hf O Hf O O O O O O O O O O Hf O O Hf O Hf O O P Mo O O O O P O O O O O O O O O Mo O Mo O O Mo O O O O Mo O O O Mo", "tags": "0010011010001101100100001001101110110010011110000110110111001001011101011112112111121122221212222122122211212111212211221112211122121222112221121111111111111111111111111111111", "positions_angstrom": [[9.808, 4.388, 6.21], [6.827, 3.411, 8.004], [9.62, 6.746, 12.283], [0.954, 9.727, 6.657], [6.502, 7.398, 5.661], [5.843, 5.48, 12.354], [3.024, 4.505, 9.377], [2.878, 5.903, 8.566], [8.426, 7.534, 10.001], [0.759, 0.532, 5.672], [5.803, 4.938, 6.213], [9.678, 7.114, 7.665], [10.302, 2.196, 17.375], [5.924, 1.876, 9.889], [9.866, 4.404, 7.825], [2.956, 8.243, 9.603], [9.726, 1.176, 12.076], [4.779, 7.23, 7.498], [6.358, 0.833, 6.645], [8.65, 0.199, 11.352], [8.28, 4.0, 5.816], [10.03, 7.358, 6.102], [0.396, 3.266, 5.717], [7.738, 0.859, 7.544], [8.369, 4.636, 12.109], [0.888, 8.255, 5.976], [6.811, 3.658, 6.407], [9.509, 7.887, 11.166], [2.14, 10.117, 11.198], [4.859, 0.7, 7.361], [0.025, 4.07, 9.27], [4.877, 6.758, 10.149], [6.303, 2.862, 12.336], [3.263, 0.778, 7.796], [5.819, 3.342, 9.231], [3.49, 4.731, 10.927], [3.914, 7.117, 8.842], [10.159, 9.804, 7.679], [5.893, 1.542, 11.48], [6.037, 6.415, 6.856], [4.265, 3.652, 8.823], [7.261, 1.839, 16.962], [6.465, 4.394, 10.251], [1.624, 3.798, 9.119], [4.548, 5.851, 11.476], [0.844, 1.93, 6.522], [7.196, 6.24, 8.015], [6.655, 10.052, 5.664], [10.175, 5.834, 5.535], [4.338, 1.088, 11.755], [10.26, 5.271, 10.318], [2.39, 1.992, 7.085], [0.413, 8.208, 10.376], [2.906, 0.999, 10.962], [7.415, 8.677, 6.058], [8.974, 9.22, 11.89], [10.041, 2.754, 10.089], [3.204, 1.039, 9.372], [9.21, 0.554, 8.191], [8.287, 7.394, 8.433], [0.173, 2.387, 11.562], [6.299, 2.237, 5.801], [8.869, 8.301, 5.414], [1.904, 8.596, 10.824], [10.222, 1.77, 7.722], [1.761, 0.547, 16.533], [7.082, 0.464, 11.718], [6.854, 4.322, 11.837], [7.6, 8.695, 7.701], [8.926, 0.282, 9.747], [2.43, 9.941, 7.325], [9.973, 5.149, 11.959], [6.389, 2.831, 21.538], [2.596, 0.167, 21.845], [6.164, 5.473, 21.872], [6.259, 9.022, 25.575], [6.335, 4.295, 20.043], [2.82, 7.989, 21.808], [2.761, 9.024, 25.576], [0.101, 0.731, 19.485], [7.958, 5.546, 20.045], [9.643, 9.367, 19.995], [2.602, 2.649, 21.525], [4.506, 6.619, 23.572], [4.936, 5.957, 19.608], [6.282, 9.542, 18.153], [4.504, 2.621, 25.148], [9.758, 6.583, 25.533], [1.008, 9.343, 23.763], [2.758, 3.769, 25.586], [9.674, 2.872, 21.718], [6.255, 1.328, 25.519], [6.389, 0.279, 21.966], [2.758, 10.458, 24.043], [1.0, 1.373, 23.563], [6.26, 10.459, 24.046], [4.504, 1.368, 23.563], [6.386, 7.055, 17.358], [9.759, 10.463, 24.049], [9.759, 9.026, 25.581], [9.733, 5.558, 21.928], [4.509, 9.341, 23.757], [8.008, 1.372, 23.567], [4.51, 7.875, 25.153], [0.761, 1.69, 21.384], [8.029, 1.656, 21.508], [1.005, 2.621, 25.153], [2.568, 4.165, 20.004], [6.253, 3.77, 25.576], [0.965, 7.04, 21.523], [7.933, 6.939, 21.477], [9.766, 4.474, 20.176], [8.011, 7.875, 25.154], [6.186, 8.055, 21.731], [6.256, 5.209, 24.052], [2.756, 5.21, 24.059], [4.507, 6.829, 21.48], [2.979, 5.387, 21.769], [1.008, 7.877, 25.158], [9.756, 1.33, 25.524], [2.195, 6.706, 14.62], [4.568, 0.406, 20.222], [7.275, 9.225, 15.646], [9.758, 5.213, 24.06], [8.011, 6.621, 23.571], [8.683, 1.464, 18.229], [9.753, 0.224, 21.848], [1.184, 8.847, 20.358], [8.009, 4.095, 23.766], [8.012, 9.344, 23.761], [0.811, 3.133, 19.86], [2.758, 6.582, 25.529], [4.23, 5.582, 16.072], [2.754, 1.328, 25.514], [1.007, 4.096, 23.771], [6.261, 6.579, 25.524], [6.218, 9.56, 20.307], [6.876, 4.101, 15.157], [4.503, 4.092, 23.761], [8.006, 2.623, 25.153], [9.755, 3.772, 25.585], [4.524, 1.906, 21.488], [2.648, 2.573, 18.214], [1.004, 6.624, 23.575], [2.21, 6.668, 13.079], [2.287, 5.579, 16.298], [1.298, 5.63, 12.523], [3.771, 7.65, 17.654], [1.05, 5.623, 20.14], [4.382, 8.473, 20.019], [10.01, 6.656, 17.75], [1.709, 4.136, 15.748], [0.787, 6.65, 16.846], [1.947, 8.045, 12.407], [8.174, 2.972, 19.587], [7.93, 0.384, 19.918], [7.846, 8.327, 19.883], [5.944, 4.336, 17.942], [8.951, 9.872, 17.832], [9.767, 5.218, 18.182], [6.141, 3.234, 16.406], [1.78, 2.06, 11.451], [2.926, 9.544, 20.417], [2.777, 5.193, 18.053], [10.226, 7.62, 18.906], [1.395, 1.396, 17.924], [8.871, 7.249, 16.895], [4.483, 3.411, 20.091], [9.68, 8.05, 21.613], [0.03, 3.674, 12.499], [4.818, 6.324, 17.696], [2.436, 10.446, 18.987], [3.708, 6.511, 12.713], [4.679, 2.6, 15.851], [7.565, 8.738, 17.205]]}, "structure_after_r2SCAN": {"cell_angstrom": [10.5, 10.5, 31.0], "elements": "Si O O Si O O Si O O O O O O O O O O O Si Si O Si O O O O Si Si O O Si O O Si Si O Si O Si Si O O O O Si Si O O O O O O O Si Si O O O Si Si Si O O Si O O O Si O O O Si O O O O Hf O O O O Hf O O O O Hf O O O O O O Hf O Hf O O Hf O O O O Hf Hf Hf Hf Hf O Hf Hf Hf Hf O Hf Hf Hf O Hf O O O O Hf O Hf O O O O O O O O O O Hf O O Hf O Hf O O P Mo O O O O P O O O O O O O O O Mo O Mo O O Mo O O O O Mo O O O Mo", "tags": "0010011010001101100100001001101110110010011110000110110111001001011101011112112111121122221212222122122211212111212211221112211122121222112221121111111111111111111111111111111", "positions_angstrom": [[9.808, 4.388, 6.21], [6.827, 3.411, 8.004], [9.67, 6.792, 12.248], [0.954, 9.727, 6.657], [6.502, 7.398, 5.661], [5.79, 5.468, 12.361], [3.015, 4.5, 9.362], [2.878, 5.903, 8.566], [8.392, 7.528, 10.009], [0.759, 0.532, 5.672], [5.803, 4.938, 6.213], [9.678, 7.114, 7.665], [9.968, 2.73, 17.082], [5.924, 1.891, 9.895], [9.866, 4.404, 7.825], [2.932, 8.288, 9.472], [9.688, 1.211, 12.09], [4.779, 7.23, 7.498], [6.358, 0.833, 6.645], [8.633, 0.221, 11.35], [8.28, 4.0, 5.816], [10.03, 7.358, 6.102], [0.396, 3.266, 5.717], [7.738, 0.859, 7.544], [8.333, 4.729, 12.072], [0.888, 8.255, 5.976], [6.811, 3.658, 6.407], [9.499, 7.927, 11.126], [2.097, 10.157, 11.105], [4.859, 0.7, 7.361], [0.029, 4.074, 9.258], [4.808, 6.802, 10.203], [6.324, 2.875, 12.329], [3.263, 0.778, 7.796], [5.817, 3.346, 9.221], [3.445, 4.748, 10.926], [3.914, 7.117, 8.842], [10.159, 9.804, 7.679], [5.879, 1.554, 11.478], [6.037, 6.415, 6.856], [4.265, 3.652, 8.823], [6.879, 2.465, 16.716], [6.428, 4.418, 10.242], [1.622, 3.782, 9.108], [4.498, 5.854, 11.499], [0.844, 1.93, 6.522], [7.196, 6.24, 8.015], [6.655, 10.052, 5.664], [10.175, 5.834, 5.535], [4.313, 1.124, 11.758], [10.295, 5.291, 10.303], [2.39, 1.992, 7.085], [0.354, 8.284, 10.262], [2.882, 1.041, 10.945], [7.415, 8.677, 6.058], [8.977, 9.243, 11.886], [10.017, 2.782, 10.098], [3.217, 1.086, 9.367], [9.21, 0.554, 8.191], [8.287, 7.394, 8.433], [0.145, 2.415, 11.569], [6.299, 2.237, 5.801], [8.869, 8.301, 5.414], [1.864, 8.66, 10.641], [10.222, 1.77, 7.722], [1.509, 1.228, 16.148], [7.058, 0.464, 11.721], [6.828, 4.351, 11.818], [7.6, 8.695, 7.701], [8.918, 0.3, 9.753], [2.43, 9.941, 7.325], [9.948, 5.179, 11.924], [5.962, 3.462, 21.253], [2.17, 0.801, 21.544], [5.735, 6.113, 21.609], [5.823, 9.665, 25.288], [5.921, 4.914, 19.76], [2.422, 8.638, 21.503], [2.325, 9.668, 25.289], [-0.282, 1.339, 19.218], [7.529, 6.174, 19.788], [9.228, 9.999, 19.723], [2.165, 3.272, 21.275], [4.069, 7.262, 23.285], [4.621, 6.624, 19.329], [5.877, 10.18, 17.86], [4.068, 3.264, 24.861], [9.321, 7.226, 25.246], [0.571, 9.987, 23.476], [2.321, 4.413, 25.299], [9.238, 3.506, 21.465], [5.819, 1.971, 25.232], [5.936, 0.926, 21.665], [2.322, 11.102, 23.756], [0.564, 2.016, 23.276], [5.823, 11.102, 23.759], [4.067, 2.012, 23.276], [6.02, 7.688, 17.02], [9.323, 11.106, 23.762], [9.323, 9.67, 25.294], [9.312, 6.2, 21.649], [4.072, 9.985, 23.47], [7.572, 2.015, 23.28], [4.073, 8.518, 24.866], [0.321, 2.326, 21.1], [7.599, 2.295, 21.219], [0.569, 3.264, 24.866], [2.12, 4.783, 19.767], [5.816, 4.413, 25.289], [0.544, 7.682, 21.24], [7.503, 7.583, 21.199], [9.334, 5.116, 19.901], [7.574, 8.518, 24.867], [5.75, 8.706, 21.452], [5.82, 5.853, 23.765], [2.32, 5.854, 23.772], [4.105, 7.462, 21.184], [2.534, 6.045, 21.496], [0.572, 8.52, 24.871], [9.319, 1.974, 25.237], [2.009, 7.11, 14.482], [4.097, 1.032, 19.926], [6.877, 9.912, 15.343], [9.321, 5.856, 23.772], [7.575, 7.264, 23.284], [8.318, 2.086, 17.953], [9.31, 0.865, 21.574], [0.744, 9.495, 20.139], [7.572, 4.738, 23.479], [7.576, 9.987, 23.474], [0.364, 3.775, 19.601], [2.322, 7.225, 25.242], [3.88, 6.022, 15.909], [2.317, 1.971, 25.227], [0.571, 4.74, 23.484], [5.825, 7.223, 25.237], [5.794, 10.196, 20.003], [6.6, 4.716, 14.935], [4.067, 4.736, 23.474], [7.57, 3.267, 24.866], [9.319, 4.415, 25.298], [4.091, 2.534, 21.206], [2.261, 3.108, 18.022], [0.567, 7.267, 23.288], [2.17, 6.746, 12.97], [1.884, 6.132, 16.146], [1.287, 5.627, 12.577], [3.362, 8.179, 17.317], [0.616, 6.267, 19.857], [3.964, 9.094, 19.698], [9.596, 7.303, 17.473], [1.235, 4.695, 15.653], [0.418, 7.258, 16.626], [1.977, 8.032, 12.17], [7.788, 3.597, 19.315], [7.503, 1.019, 19.628], [7.42, 8.961, 19.624], [5.567, 4.934, 17.692], [8.546, 10.5, 17.56], [9.31, 5.873, 17.902], [5.78, 3.853, 16.122], [1.753, 2.088, 11.46], [2.513, 10.165, 20.116], [2.416, 5.773, 17.889], [9.804, 8.257, 18.64], [1.061, 1.923, 17.597], [8.514, 7.932, 16.582], [4.049, 4.067, 19.852], [9.246, 8.683, 21.351], [-0.027, 3.707, 12.5], [4.481, 6.911, 17.409], [2.016, 10.895, 18.585], [3.676, 6.485, 12.789], [4.368, 3.215, 15.462], [7.157, 9.385, 16.889]]}, "run_times": ["melt and quench of 2 cells with the learned potential PET-MAD, 64 runs (175 atoms): 2,249 to 5,786 s each on 4 vCPUs (AMD EPYC, Intel Xeon).", "r²SCAN relaxation, 127 runs (175 atoms): 171 to 1,363 s each on 16 vCPUs (AMD EPYC, Intel Xeon).", "HSE06 single point, 3 runs (175 atoms): 626 to 751 s each on 16 vCPUs (AMD EPYC).", "r²SCAN relaxation (175 atoms): 1,046 s on 16 vCPUs (Intel Xeon)."]}